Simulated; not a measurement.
{"material": "RuAl(110) on K-ended KMgF₃(001) (cubic perovskite structure)", "family": "metal films on oxides and halides", "design": {"metal": "RuAl(110)", "substrate": "KMgF3(001):K"}, "interface": "RuAl(110) on K-ended KMgF₃(001) (cubic perovskite structure)", "metal_structure": "caesium chloride", "model": "A clean film on a clean face, at 0 K. It is strained to a common cell with at least six of its atoms to a layer, and never to a smaller one or a multiple of that, even where the two lattices match, so it usually meets the face at many different sites. The work of adhesion is the work to part them, or twice the metal's surface energy if that is less. The contact angle follows from it by the Young–Dupré equation.", "method": "r²SCAN+rVV10 with PAW at 450 eV, in the DFT code. The learned potential PET-MAD searched for the face's reconstruction and the film's placing, and DFT relaxed the lowest that it found, with the ceramic's lower half held and the film's outer layers rigid. There is no dipole correction. Each material's crystal and surface energy, and an insulator's band edges, were calculated once beforehand, and aren't among this design's timed runs.", "check_against_measurements": {"summary": "The work of adhesion was compared with published wetting, mostly read at second hand (Harding 1970, Ogino 1973, Li 1992, Gladkikh 2015, and others). Nearly all is of liquid drops, whose works were divided by 0.78, the median ratio of the liquids' measured tensions to the calculated surface energies. On 46 pairs, changes were 0.73 J/m² off, against 0.84 for predicting none, but changes of substrate alone were no better than predicting none, and Fe, Co and Ni on silica came out about 1 J/m² too low. So the least change is supported only for a change of metal. A single contact angle, fitted to all pairs, does better, at 0.60. Pairs that reacted in the laboratory were left out, though some are allowed here, such as Ti on MgO. The angle was not scored, and the height and the barrier are unchecked. Three pairs that were found later, on Y₂O₃ and BaTiO₃, were missed by 0.4 to 0.6 J/m², and leave those figures nearly as they are. Only 16 of the listed crystals were compared, so the rest are unchecked, as are films of Sb, Bi and compounds.", "properties": {"work of adhesion": {"bar": "missed, with an error in a change of 0.73 J/m² where at most 0.45 was allowed, and 73% of signs right where 80% were needed", "least_change_taken_as_resolved": "0.8 J/m²"}}, "failed": {"a work of adhesion's change between two substrates": "an error in a change of 0.68 J/m², against a bar of 0.45 and 0.60 for predicting no change"}}, "known_limit": "The work to part is the strained film's, while the metal's surface energy is the unstrained one. The contact angle, the cap on the work of adhesion and any interface energy therefore mix the two, and may be biased where the strain changes the film's area by over 5%, as it does in this cell. The size of that bias wasn't calculated.", "warnings": ["This face's ending names its highest atoms, or an ionic crystal's highest cation, which needn't make up its whole outer plane.", "The film is perfectly ordered, and none of its elements is let gather at a face. Its contact angle is only formal."], "caution": "Some of these results are doubtful; see the notes after them.", "work_of_adhesion_J_per_m2": 0.34, "work_to_part_J_per_m2": 0.34, "work_to_part_before_sides_relax_J_per_m2": 0.87, "work_to_part_by_PET_MAD_J_per_m2": 0.13, "given_back_as_sides_relax_J_per_m2": {"film": 0.25, "ceramic": 0.27}, "contact_angle_degrees": 151, "metal_surface_energy_J_per_m2": 2.7, "ceramic_surface_energy_mean_of_both_faces_J_per_m2": 0.71, "first_layer_above_highest_ceramic_atom_angstrom": 2.6, "first_layer_to_nearest_ceramic_atom": {"Al–K": {"least_angstrom": 3.35, "mean_angstrom": 3.6, "film_atoms": 4, "film_atoms_near_the_least": 3, "near_means_within_angstrom": 0.35}, "Al–F": {"least_angstrom": 1.84, "mean_angstrom": 3.3, "film_atoms": 4, "film_atoms_near_the_least": 1, "near_means_within_angstrom": 0.35}, "Al–Mg": {"least_angstrom": 4.66, "mean_angstrom": 5.47, "film_atoms": 4, "film_atoms_near_the_least": 1, "near_means_within_angstrom": 0.35}, "Ru–K": {"least_angstrom": 3.76, "mean_angstrom": 3.76, "film_atoms": 4, "film_atoms_near_the_least": 4, "near_means_within_angstrom": 0.35}, "Ru–F": {"least_angstrom": 3.68, "mean_angstrom": 3.69, "film_atoms": 4, "film_atoms_near_the_least": 4, "near_means_within_angstrom": 0.35}, "Ru–Mg": {"least_angstrom": 5.67, "mean_angstrom": 5.67, "film_atoms": 4, "film_atoms_near_the_least": 4, "near_means_within_angstrom": 0.35}}, "in_the_top_angstrom_of_a_cell_of_the_bare_face": "1 F and 1 K", "area_angstrom2": 47.1, "film_principal_strains": [-0.0018, -0.0589], "angle_as_laid_between_film_shortest_in_plane_bond_and_face_shortest_repeat_degrees": 11.3, "k_mesh": [5, 3, 1], "electron_barrier_with_HSE06_edges_eV": 4.13, "ceramic_HSE06_gap_on_its_mesh_eV": 9.72, "barrier_range_over_the_middle_atoms_eV": 0.39, "barrier_definition": "The bulk's HSE06 conduction edge, lined up on the electrostatic potential at the slab's middle atoms, less the slab's r²SCAN+rVV10 Fermi level. The range is the span of those atoms' line-ups. That span is between single sites of a thin, relaxed slab, and isn't the mean's error. In 173 test designs the innermost atoms alone moved the mean by at most about 0.25 eV.", "bulk_HSE06_and_r2SCAN_edges_seconds_on_16_CPUs": 21, "crystals": ["KMgF₃ is indexed in Pm-3m, with a = 3.962 Å, as DFT relaxed it. It started from the Crystallography Open Database's entry 9006966, which PET-MAD relaxed first.", "RuAl is indexed in Pm-3m, with a = 2.977 Å, as DFT relaxed it. It started from the Crystallography Open Database's entry 1527371, which PET-MAD relaxed first."], "structure_relaxed_by_PET_MAD": {"cell_angstrom": [[3.962, 3.962, 0.0], [-7.924, 3.962, 0.0], [0.0, 0.0, 30.858]], "elements": ["K", "K", "K", "F", "F", "F", "Mg", "Mg", "Mg", "F", "F", "F", "F", "F", "F", "K", "K", "K", "F", "F", "F", "Mg", "Mg", "Mg", "F", "F", "F", "F", "F", "F", "K", "K", "K", "F", "F", "F", "Mg", "Mg", "Mg", "F", "F", "F", "F", "F", "F", "Al", "Al", "Al", "Al", "Ru", "Ru", "Ru", "Ru", "Al", "Al", "Al", "Al", "Ru", "Ru", "Ru", "Ru", "Al", "Al", "Al", "Al", "Ru", "Ru", "Ru", "Ru", "Al", "Al", "Al", "Al", "Ru", "Ru", "Ru", "Ru"], "positions_angstrom": [[-3.904, 3.91, 15.559], [-7.921, 3.965, 15.581], [-0.069, 4.033, 15.564], [-1.99, 1.996, 15.481], [-1.979, 5.945, 15.477], [1.99, 1.965, 16.398], [-1.977, 1.98, 13.554], [-1.988, 5.954, 13.55], [-5.945, 5.949, 13.395], [-3.964, 1.985, 13.471], [-4.013, 5.958, 13.601], [0.049, 1.978, 13.607], [-1.983, 3.966, 13.473], [-5.954, 4.017, 13.602], [1.987, 3.916, 13.61], [-3.937, 3.938, 11.515], [0.001, 0.0, 11.486], [-0.025, 3.987, 11.516], [-1.943, 1.943, 11.549], [-2.02, 5.982, 11.546], [1.978, 1.984, 11.493], [-1.981, 1.981, 9.528], [-1.981, 5.943, 9.528], [1.981, 1.981, 9.528], [-3.962, 1.981, 9.528], [-3.962, 5.943, 9.528], [0.0, 1.981, 9.528], [-1.981, 3.962, 9.528], [-5.943, 3.962, 9.528], [1.981, 3.962, 9.528], [-3.962, 3.962, 7.5], [0.0, 0.0, 7.5], [0.0, 3.962, 7.5], [-1.981, 1.981, 7.549], [-1.981, 5.943, 7.549], [-5.943, 5.943, 7.549], [-1.981, 1.981, 5.614], [-1.981, 5.943, 5.614], [-5.943, 5.943, 5.614], [-3.962, 1.981, 5.5], [-3.962, 5.943, 5.5], [0.0, 1.981, 5.5], [-1.981, 3.962, 5.5], [-5.943, 3.962, 5.5], [1.981, 3.962, 5.5], [-3.965, 7.906, 18.987], [-6.928, 10.868, 18.97], [-1.979, 9.884, 18.22], [-8.922, 8.9, 18.977], [-3.484, 5.438, 18.979], [-6.43, 8.378, 18.98], [-1.498, 7.424, 18.98], [-4.438, 10.372, 18.98], [-2.492, 6.429, 21.113], [-5.44, 9.378, 21.11], [-0.492, 8.392, 21.104], [-7.44, 7.415, 21.108], [-4.98, 6.889, 21.085], [-7.927, 9.885, 21.129], [-2.951, 8.917, 21.087], [-5.948, 11.864, 21.129], [-3.967, 7.902, 23.253], [-6.938, 10.874, 23.253], [-1.986, 9.883, 23.253], [-8.92, 8.893, 23.253], [-3.472, 5.426, 23.253], [-6.443, 8.397, 23.253], [-1.491, 7.407, 23.253], [-4.462, 10.378, 23.253], [-2.481, 6.416, 25.358], [-5.453, 9.388, 25.358], [-0.5, 8.398, 25.358], [-7.434, 7.407, 25.358], [-4.958, 6.912, 25.358], [-7.929, 9.883, 25.358], [-2.976, 8.893, 25.358], [-5.948, 11.864, 25.358]]}, "structure_relaxed_by_DFT": {"cell_angstrom": [[3.962, 3.962, 0.0], [-7.924, 3.962, 0.0], [0.0, 0.0, 30.858]], "elements": ["K", "K", "K", "F", "F", "F", "Mg", "Mg", "Mg", "F", "F", "F", "F", "F", "F", "K", "K", "K", "F", "F", "F", "Mg", "Mg", "Mg", "F", "F", "F", "F", "F", "F", "K", "K", "K", "F", "F", "F", "Mg", "Mg", "Mg", "F", "F", "F", "F", "F", "F", "Al", "Al", "Al", "Al", "Ru", "Ru", "Ru", "Ru", "Al", "Al", "Al", "Al", "Ru", "Ru", "Ru", "Ru", "Al", "Al", "Al", "Al", "Ru", "Ru", "Ru", "Ru", "Al", "Al", "Al", "Al", "Ru", "Ru", "Ru", "Ru"], "positions_angstrom": [[-3.892, 3.885, 15.576], [-7.925, 3.957, 15.561], [-0.07, 4.027, 15.574], [-2.0, 1.997, 15.451], [-1.962, 5.921, 15.451], [1.977, 1.97, 16.249], [-1.978, 1.974, 13.539], [-1.985, 5.943, 13.54], [-5.944, 5.939, 13.425], [-3.962, 1.978, 13.431], [-4.006, 5.947, 13.574], [0.043, 1.969, 13.572], [-1.981, 3.959, 13.432], [-5.952, 4.002, 13.572], [1.988, 3.915, 13.574], [-3.943, 3.941, 11.528], [-0.0, -0.002, 11.509], [-0.02, 3.98, 11.528], [-1.94, 1.938, 11.527], [-2.023, 5.982, 11.527], [1.981, 1.98, 11.498], [-1.981, 1.981, 9.528], [-1.981, 5.943, 9.528], [1.981, 1.981, 9.528], [-3.962, 1.981, 9.528], [-3.962, 5.943, 9.528], [0.0, 1.981, 9.528], [-1.981, 3.962, 9.528], [-5.943, 3.962, 9.528], [1.981, 3.962, 9.528], [-3.962, 3.962, 7.5], [0.0, 0.0, 7.5], [0.0, 3.962, 7.5], [-1.981, 1.981, 7.549], [-1.981, 5.943, 7.549], [-5.943, 5.943, 7.549], [-1.981, 1.981, 5.614], [-1.981, 5.943, 5.614], [-5.943, 5.943, 5.614], [-3.962, 1.981, 5.5], [-3.962, 5.943, 5.5], [0.0, 1.981, 5.5], [-1.981, 3.962, 5.5], [-5.943, 3.962, 5.5], [1.981, 3.962, 5.5], [-3.964, 7.909, 18.915], [-6.913, 10.858, 18.955], [-1.98, 9.89, 18.089], [-8.938, 8.922, 18.954], [-3.516, 5.439, 18.978], [-6.433, 8.356, 18.979], [-1.494, 7.461, 18.98], [-4.41, 10.378, 18.978], [-2.489, 6.431, 21.122], [-5.438, 9.382, 21.122], [-0.489, 8.394, 21.13], [-7.439, 7.419, 21.13], [-4.976, 6.895, 21.057], [-7.926, 9.888, 21.109], [-2.952, 8.918, 21.058], [-5.945, 11.868, 21.11], [-3.964, 7.905, 23.239], [-6.935, 10.877, 23.239], [-1.983, 9.886, 23.239], [-8.916, 8.896, 23.239], [-3.468, 5.429, 23.239], [-6.44, 8.4, 23.239], [-1.487, 7.41, 23.239], [-4.459, 10.382, 23.239], [-2.478, 6.419, 25.344], [-5.449, 9.391, 25.344], [-0.497, 8.4, 25.344], [-7.43, 7.41, 25.344], [-4.954, 6.915, 25.344], [-7.926, 9.886, 25.344], [-2.973, 8.896, 25.344], [-5.945, 11.867, 25.344]]}, "notes_on_the_results": {"warnings": ["This interface has reacted: the film has pulled 1 F out of place, breaking each one's shortest bond to the ceramic. So these works are not those of an intact interface.", "The ceramic's top, from which the height is taken, is at its highest F, and 0.78 Å above the bare face's. Of the atoms in its outer 1 Å, 1 of 3 F has risen by 0.78 Å and 3 of 3 K have risen by 0.17 to 0.18 Å. The rest have kept their heights within 0.1 Å."]}, "run_times": ["search of a film's placings with PET-MAD (77 atoms): 41 s on 16 vCPUs (Intel Xeon).", "r²SCAN+rVV10 relaxation of a slab, 5 runs (32 to 77 atoms): 39 to 271 s each on 16 vCPUs (AMD EPYC, Intel Xeon).", "r²SCAN+rVV10 levels of a slab (77 atoms): 33 s on 16 vCPUs (AMD EPYC)."]}